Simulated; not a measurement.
{"formula": "Zr2Ga3", "space_group": "Fdd2", "property": "pair of antisites", "of": {"defect": "Ga and Zr on each other's sites", "charge": 0}, "method": {"name": "r²SCAN supercell, relaxed in a fixed cell", "program": "dft", "known_error": "It wasn't checked against measurement; in our tests larger cells changed it by up to 0.52 eV, and may change it by more where the two atoms aren't neighbours or leave their sites."}, "notes": ["Two nearby atoms of unlike elements, from among Ga and Zr, were exchanged in a supercell of 60 atoms that repeats every 9.5 Å, and all atoms were relaxed in the fixed cell.", "An element's sites are numbered in the order in which the structure lists them."], "structure": {"cell": {"a": 9.459, "b": 13.804, "c": 5.497}, "sites": [["Zr", "16b", 0.0714, 0.198, 0], ["Ga", "8a", 0, 0, 0.1412], ["Ga", "16b", 0.0703, 0.1169, 0.5093]], "relaxed_in": "r²SCAN", "starting_structure": "a calculated one from the Materials Project"}, "values": {"energy_to_exchange_two_nearby_atoms_eV": 3.36}, "ground_state": {"method": "r²SCAN", "program": "dft", "energy_above_hull_meV_per_atom": 0, "magnetic_order": "none"}, "notes_on_the_results": {"notes": ["The cheapest pair is Ga2–Zr (2.85 Å), whose exchange takes 3.36 eV.", "The mean distance to the atoms that were nearest to each site goes from 2.76 to 2.93 Å with Zr on Ga2's site (2 Zr and 5 Ga, which end at 2.72 to 3.08 Å) and from 2.90 to 2.93 Å with Ga on Zr's site (7 Ga and 1 Zr, which end at 2.52 to 3.50 Å). Those atoms are each site's nearest before the swap, and needn't be so afterwards. The distances that shorten by 0.4 Å or more, to under 3.6 Å, are 1 Ga–Zr from 3.38 to 2.96 Å, 1 Ga–Zr from 3.49 to 2.99 Å, 1 Ga–Zr from 3.89 to 3.04 Å, 1 Ga–Ga from 3.18 to 2.69 Å and 1 Ga–Zr from 4.12 to 3.36 Å. In all, 1 Ga and 1 Zr move by 0.7 to 0.8 Å.", "A learned potential (PET-OMat) gave DFT its first guesses, and found no other low minimum by pushing the atoms around this pair, leaving aside any in which it goes back. Also relaxed: Ga1–Zr (2.83 Å), 0.11 eV higher; Ga1–Zr (2.92 Å), 0.16 eV higher; Ga2–Zr (2.87 Å), 0.25 eV higher; Ga2–Zr (2.89 Å), 0.27 eV higher; Ga1–Zr (3.18 Å), 0.55 eV higher; Ga2–Zr (2.91 Å), 0.69 eV higher; Ga2–Zr (2.92 Å), 0.85 eV higher. Part of that comparison is only on the relaxation's coarser k-points. A further pair was relaxed only with that potential, which puts Ga2–Zr (3.02 Å) higher, though it can misrank them."]}, "run_times": {"this_property": ["The learned potential PET-OMat, relaxations of a supercell with an antisite pair (60 atoms, 9 defect positions): 40 s on 16 vCPUs (AMD EPYC).", "r²SCAN relaxation in a fixed cell, 9 runs (60 atoms, 3×3×3 k-mesh): from 95 s (5 steps) to 2.6 min (6 steps) on 16 vCPUs (AMD EPYC), summing to 18 min.", "r²SCAN single point, 19 runs: from 13 s (10 atoms, 864 k-points) to 6.2 min (60 atoms, 144 k-points) on 16 vCPUs (AMD EPYC), summing to 71 min.", "r²SCAN single point (10 atoms, 162 k-points): 13 s on 4 vCPUs (AMD EPYC).", "Together these used 24 vCPU-hours.", "Its runs, timed or not, include those on the perfect crystal."]}}